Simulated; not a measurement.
{"formula": "Ca3GaN3", "space_group": "P6_3/m", "property": "Seebeck coefficient against doping and temperature", "of": {"carriers": "electrons"}, "method": {"name": "Boltzmann equation at a constant relaxation time, on r²SCAN's bands with spin–orbit coupling", "program": "The DFT code and BoltzTraP2 26.3.1", "known_error": "In our only tests with gaps over 1 eV in r²SCAN, on three oxides and TiCoSb, whose gaps reach 2.2 eV, it fell short of all 14 measured coefficients, typically by a third."}, "notes": ["BoltzTraP2 interpolated the bands from 70 k-points that symmetry leaves distinct, and misses further points near the edges by about 3 meV.", "Each mass is that of one parabolic band with as many electrons and the same conductivity or Seebeck coefficient.", "The values without an axis are for grains of all orientations side by side.", "While one sign of carrier conducts, the coefficient depends on how the relaxation time changes with energy, and not on its length. The second set of values has scattering in proportion to the density of states, which in doped crystals missed measurements by more, nearly always falling short, and sometimes had the wrong sign.", "The highest power factor is sought among the dopings of 10¹⁷ to 10²¹ per cm³ that give the coefficient the carriers' own sign, and leave the Fermi level within 0.5 eV of the gap.", "Doping only moves the Fermi level in the static crystal's bands, which is crude at 10²¹ per cm³. Phonon drag and polarons are left out, and whether the crystal can be so doped or so heated isn't calculated.", "The remaining notes are on the crystal's structure and ground state.", "The gap in r²SCAN is typically 20 to 30% too narrow, by our tests."], "caution": "Some of these results are doubtful; see the notes after them.", "structure": {"cell": {"a": 7.157, "c": 5.05}, "sites": [["Ca", "6h", 0.3515, 0.069, 0.25], ["Ga", "2c", "1/3", "2/3", 0.25], ["N", "6h", 0.0832, 0.6934, 0.25]], "relaxed_in": "r²SCAN", "starting_structure": "a calculated one from the Materials Project"}, "values": {"net_doping_per_cm3": [1e+18, 1e+19, 1e+20, 1e+21], "seebeck_coefficient_microvolt_per_K": {"300 K": [-326, -146, -41, null], "600 K": [-417, -226, -79, null], "900 K": [-473, -280, -115, null]}, "seebeck_coefficient_with_scattering_by_density_of_states_microvolt_per_K": {"300 K": [-275, -106, -19, null], "600 K": [-364, -176, -40, null], "900 K": [-415, -223, -63, null]}, "seebeck_coefficient_by_axis_microvolt_per_K": {"a": {"300 K": [-326, -146, -41, null], "600 K": [-418, -226, -80, null], "900 K": [-474, -280, -116, null]}, "c": {"300 K": [-326, -146, -40, null], "600 K": [-417, -226, -77, null], "900 K": [-471, -278, -113, null]}}, "conductivity_over_relaxation_time_1e18_per_ohm_m_s": {"300 K": [0.1, 1.0, 8.4, null], "600 K": [0.096, 0.95, 8.2, null], "900 K": [0.09, 0.88, 7.7, null]}, "conductivity_over_relaxation_time_by_axis_1e18_per_ohm_m_s": {"a": {"300 K": [0.12, 1.2, 9.8, null], "600 K": [0.11, 1.1, 9.5, null], "900 K": [0.1, 1.0, 9.0, null]}, "c": {"300 K": [0.071, 0.69, 5.8, null], "600 K": [0.067, 0.65, 5.6, null], "900 K": [0.062, 0.61, 5.2, null]}}, "undoped_seebeck_coefficient_microvolt_per_K": {"900 K": -554}, "undoped_seebeck_coefficient_with_scattering_by_density_of_states_microvolt_per_K": {"900 K": -687}, "undoped_seebeck_coefficient_by_axis_microvolt_per_K": {"a": {"900 K": -662}, "c": {"900 K": -272}}, "undoped_conductivity_over_relaxation_time_1e18_per_ohm_m_s": {"900 K": 0.0041}, "undoped_conductivity_over_relaxation_time_by_axis_1e18_per_ohm_m_s": {"a": {"900 K": 0.0044}, "c": {"900 K": 0.0034}}, "undoped_carriers_of_each_sign_per_cm3": {"900 K": 4e+16}, "fermi_level_above_the_conduction_band_bottom_eV": {"300 K": [-0.03, 0.05, 0.26, null], "600 K": [-0.12, 0.01, 0.25, null], "900 K": [-0.23, -0.04, 0.22, null]}, "conductivity_mass_in_electron_masses": {"300 K": [0.27, 0.28, 0.33, null], "600 K": [0.29, 0.3, 0.34, null], "900 K": [0.31, 0.32, 0.37, null]}, "seebeck_mass_in_electron_masses": {"300 K": [0.27, 0.27, 0.29, null], "600 K": [0.28, 0.28, 0.3, null], "900 K": [0.29, 0.29, 0.31, null]}, "highest_power_factor_over_relaxation_time_1e10_W_per_m_K2_s": {"300 K": 2.1, "600 K": 5.8, "900 K": 10}, "doping_at_that_power_factor_per_cm3": {"300 K": 1e+19, "600 K": 4e+19, "900 K": 7e+19}, "seebeck_coefficient_at_that_power_factor_microvolt_per_K": {"300 K": -134, "600 K": -135, "900 K": -138}, "gap_of_these_bands_eV": 1.3}, "ground_state": {"method": "r²SCAN", "program": "dft", "energy_above_hull_meV_per_atom": 0, "magnetic_order": "none"}, "notes_on_the_results": {"notes": ["The bands have a gap of 1.30 eV, against a gap of 1.30 eV without spin–orbit coupling.", "Within 0.3 eV of their bottom, the conduction bands have minima at Γ (one valley).", "The undoped values hang on the gap, and the coefficient above all on the assumption that electrons and holes have the same relaxation time. At 900 K they hold only for a perfect crystal, since a real one's defects can outnumber so few carriers. At 300 and 600 K the gap is too wide for the sums to give them.", "A null Seebeck coefficient at one doping is where the Fermi level would lie over 0.5 eV beyond the gap, which wasn't calculated.", "The remaining notes are on the crystal's structure and ground state.", "Learned potentials relaxed some other structures of this formula and put them higher, and DFT didn't calculate them, so one may still be lower."]}, "run_times": {"this_property": ["r²SCAN+SOC single point with band energies, 3 runs (14 atoms, 80 k-points): from 9 s (bands at 6 k-points) to 22 s (bands at 74 k-points) on 16 vCPUs (AMD EPYC), summing to 45 s.", "BoltzTraP2, band interpolation and Boltzmann transport (14 atoms, 13 bands, 70 irreducible k-points): 6 s on 4 vCPUs (AMD EPYC).", "BoltzTraP2, band interpolation and search for valleys (14 atoms, 13 bands, 70 irreducible k-points): 3 s on 4 vCPUs (Intel Xeon).", "Together these used 13 vCPU-minutes."]}}